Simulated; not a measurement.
{"subject": "InGaZnO₄ with Ce on 4% of the In sites (4.9×10²⁰ cm⁻³)", "series": ["Dopants on 4% of the In sites of InGaZnO₄ (4.9×10²⁰ cm⁻³)", "Ce on In in InGaZnO₄"], "host": {"name": "InGaZnO₄", "space_group": "R3m", "conventional_vectors_ang": {"a": [-1.655, 2.867, 0.0], "b": [3.311, 0.0, 0.0], "c": [0.0, 0.0, -25.765]}, "about": "Its lattice was relaxed beforehand in our DFT code, with r²SCAN. It's a crystal with its Ga and Zn in separate layers. Real IGZO has those mixed, and in transistors is mostly amorphous.", "conduction_edge_at": "Γ", "valence_edge_at": "0.33 of the way from Γ to Z"}, "cell": {"about": "One neutral dopant in a periodic cell with the undoped lattice, so the dopants form an ordered array, all of them substitutional, with no pairs, clusters or compensating defects. It doesn't show whether so much can be dissolved, or how much of it would be active in a real sample. In particular, one neutral dopant can't form a negative DX centre by taking another's electron.", "formula": "Zn25In24Ga25O100Ce", "nearest_dopants_apart_ang": 12.8, "vectors_ang": [[0.0, -9.557, -8.588], [8.277, -4.779, 8.588], [-8.277, -4.779, 8.588]]}, "structure": {"method": "r²SCAN in VASP 6.6.1 (our patched build), on a k-mesh of 3×3×3, through Γ, with our own optimiser. PBEsol first relaxed 6 starts with no symmetry in a cell of 63 atoms: the dopant on its site, with its neighbours moved out or in, with a bond broken in either of two ways, and shaken. r²SCAN then relaxed the lowest few there, each with the symmetry that it nearly had, and the best once more with no symmetry and a bond stretched. The lowest, and up to three others that might be lower at this concentration, were then relaxed in this cell. A form with less symmetry is taken only if it's lower by about 0.03 eV. In r²SCAN, a dopant whose valence differs from the replaced atom's began with a moment, and unless one is given lost it, or was lower without it. A hybrid's own relaxation, which wasn't run, might trap a carrier that this leaves free.", "site": "In site, beside 6 O", "point_group": "3m", "keeps_the_site's_symmetry": true, "dopant's_move_ang": 0.05, "bonds_ang": ["O 2.319", "O 2.319", "O 2.319", "O 2.319", "O 2.319", "O 2.319"], "moment_bohr_magnetons": 0.6, "the_replaced_atom's_bonds_ang": ["O 2.185", "O 2.185", "O 2.185", "O 2.191", "O 2.191", "O 2.191"], "atoms_near_the_dopant_ang": ["Ce 0.000 0.000 0.000", "O 1.796 -1.037 -1.036", "O -1.797 -1.037 -1.036", "O 0.000 -2.025 1.130", "O -1.754 1.013 1.130", "O 0.000 2.074 -1.036", "O 1.754 1.013 1.130", "O 0.000 0.000 -2.783", "In 3.375 0.001 0.061", "In -3.375 0.001 0.061", "In -1.687 -2.923 0.061", "In 1.687 -2.923 0.061", "In 1.688 2.923 0.061", "In -1.688 2.923 0.061", "Ga 1.679 -0.970 -2.979", "Ga -1.679 -0.970 -2.979", "Ga 0.000 1.939 -2.979", "O 0.000 0.000 3.596", "Zn 0.000 -1.938 3.102", "Zn -1.678 0.969 3.102", "Zn 1.678 0.969 3.102", "O 0.000 -3.824 -1.023", "O 3.312 1.912 -1.023", "O -3.312 1.912 -1.023", "O 3.324 -1.919 1.114", "O -3.324 -1.919 1.114", "O 0.000 3.838 1.114"]}, "lattice_strain": {"method": "r²SCAN in VASP 6.6.1 (our patched build): the doped cell's stress, less the undoped cell's and corrected for the plane waves' cutoff and the forces left on its atoms, over the host's stiffness. This is the strain that would free the cell, to first order, averaged over the dopant's orientations. It includes the free carriers' own effect. The bands below are at the undoped lattice, and the gap's further change is the undoped host's under this strain, in r²SCAN.", "known_error": "Against measured lattices, for 17 dopants in Si, Ge, diamond, GaAs, GaSb and two oxides, the median error in the strain over the dopants' density was 0.25 Å³, or 9%, with every sign right, which passed our check. In those oxides, Nb's in SrTiO₃ was 1% too large, and Sn's in In₂O₃ 37% too small. It has no layered host. ", "mean_linear_strain_percent": 0.166, "by_axis_percent": {"across c": 0.262, "along c": -0.026}, "linear_strain_over_the_dopants'_density_ang3": 3.38, "gap's_further_change_eV": -0.014}, "bands": {"method": "Each method is a self-consistent run in VASP 6.6.1 (our patched build) on the structure above, with a Gaussian smearing of 0.08 eV and no spin–orbit coupling. Our own script unfolds its orbitals by projecting them on the host's Bloch states. A doped cell's band edge is where most of the weight of the host's edge state has gone, so the dopant's own states may lie in the gap beyond it. Where the dopant splits degenerate states, an edge or valley is the mean of those that fold onto one k-point of the cell. Changes are from the same cell with no dopant, and an edge's own shift is against the mean potential at the cores of the host's atoms beyond the dopant's neighbours. A share on an atom is that of the weight within all the atoms' spheres. Carriers count as free where over half of their orbital (or 35%, if that gives a whole number of them) lies on the host's few states nearest the edge, or nearly all on its nearest dozen, and the edge itself holds some. Two filled orbitals that share one such state evenly count as one. The plane waves reach 430 eV, with the PAW files Ce_GW, Ga_d_GW, In_d_GW, O_GW and Zn_GW. The undoped host's Fermi surface for that many carriers comes from fine k-meshes of its primitive cell, in the same method, at 0 K, and gives the rigid bands' values. The unfolded band's shift and slope at one pair of k-points then give the values with the dopant, and those with the same carriers in a uniform background in its place. Those points lie away from the array's Bragg planes, on HSE06's surface for the nearest of 0.5, 1, 2 or 3 carriers in the cell. An ordered array also slows an orbital just by mixing in the host's states that it folds nearby, as a random alloy wouldn't. So the slope is divided by that which the same mixture of up to 14 of the nearest would have in the rigid bands. The Fermi level and the edges keep the array's repulsion between those states, except among nearly level ones, whose mean is taken. The optical mass is ne²/ε₀ωp², with ωp unscreened, so a measured plasma edge lies lower by about √ε∞. It has no enhancement by phonons. None of these functionals has the carriers' dynamical screening, which narrows a real doped crystal's gap, and only the hybrid has part of their exchange. The absorption edge is the lowest vertical transition that the carriers don't block, whether or not it's allowed, with no excitons or band tails. The band that holds no carriers is taken to shift as its edge does. The array folds host states near the conduction edge onto each other, and the dopant's self-consistent potential mixes them. The scattering potential is the root-mean-square matrix element between those that first become nearly level, about 0.80 eV from the edge and 0.50 Å⁻¹ apart, times the cell's volume. Where a second band is nearly level at the same wavevector, the mean includes the element with it too, which may be zero by symmetry. In the Born approximation the rate of scattering between them goes as its square. It isn't a mobility, and says nothing of scattering between other states. It's left out where the dopant mixes them strongly with further levels. Levels are from the doped cell's valence edge, and their ranges are over the k-points that were run. The dopant's own are the states with over a quarter of their weight on it, within the energies that were looked at.", "known_error": "The masses missed our check against measured plasma energies: for 10 pairs of host and dopant, HSE06's median error was 32%, and the meta-GGAs' 19 to 34%. In HSE06, Mo in In₂O₃ got no mass, and counts as a miss. P in Ge was within 1%, Sn in In₂O₃ about 10% too light, C in GaAs 45% too heavy, and Nb in SrTiO₃ 65% too light. Two labs' masses for Al in ZnO themselves differ by a factor of 1.8. The rise of the absorption edge, or of the Fermi level over the valence edge, missed our check: for 10 donors in oxides and GaN, HSE06's was always above the measured one, by a median of 0.24 eV, or 82%, and the meta-GGAs' by 0.23 to 0.29 eV. It had the right order in 39 of the 41 pairs of one lab's samples that differ by over 0.05 eV. The gap's narrowing by carriers missed our check: for Si in β-Ga₂O₃ and Zn in GaAs, HSE06 gave only about 12% of that inferred from measurements, and the meta-GGAs about 5%. Which of a dopant's carriers are bound, and its own levels, weren't checked against measurements, and one dopant in a cell can't be a mixture of charge states. Mo on 6.25% of In₂O₃'s In sites has no free electrons here in HSE06, though measured Mo-doped films have 2 to 5×10²⁰ cm⁻³. In our tests on F in ZnO and Al in Si, a cutoff of 620 eV with finer grids moved the meta-GGAs' change of gap, Fermi level and mass by at most 1%. For Al in 54 atoms of Si, a finer k-mesh moved HSE06's by 3%, 1% and under 1%. The array's shape matters. For 147 dopants in two shapes of cell, scaled to one concentration, r²SCAN's change of gap differed by a median of 0.012 eV (28% of it), and for one in ten by over 0.04 eV, or more than its own size. Between two shapes of cell, for 120 donors and acceptors in r²SCAN, the dopant's effect on the Fermi level differed by a median of 0.006 eV (2% of its depth), and for one in ten by over 0.04 eV (9%). Its effect on the mass differed by under 4% of the mass for nine in ten. ", "r²SCAN, a meta-GGA": {"k_mesh": "3×3×3, through Γ", "spin": "It was started with a moment, and the array's moments are all parallel. An edge's level is the two spins' mean.", "outcome": "States that aren't host-like lie at the Fermi level and pin it, so each dopant gives about 0.35 free electrons to the host's conduction band, or 1.7×10²⁰ cm⁻³. That is our estimate of what the band holds once it has one Fermi level with those states, whose own levels are held fixed. The run's coarse k-mesh counts 0.41. It's more sensitive still to the dopant's bonds, which are r²SCAN's in every method. ", "moment_bohr_magnetons": {"in_the_dopant's_sphere": 0.57, "in_its_neighbours'": -0.04}, "undoped_gap_eV": 1.749, "gap_change_eV": 0.052, "conduction_edge": {"shift_eV": 0.052, "weight_kept_percent": 98, "on_the_dopant_percent": 0.2, "minority_spin_over_majority_eV": 0.001}, "valence_edge": {"shift_eV": 0.0, "weight_kept_percent": 99, "on_the_dopant_percent": 0.0, "minority_spin_over_majority_eV": 0.0}, "free_electrons": {"with_the_dopant": {"fermi_level_above_the_conduction_edge_eV": 0.429, "fermi_level_above_the_valence_edge_eV": 2.23, "absorption_edge's_rise_eV": 0.482, "optical_mass_in_electron_masses": 0.304, "unscreened_plasma_energy_eV": 0.882}, "undoped_with_rigid_bands": {"fermi_level_above_the_conduction_edge_eV": 0.436, "absorption_edge's_rise_eV": 0.437, "optical_mass_in_electron_masses": 0.294, "optical_mass_by_axis": {"across c": 0.297, "along c": 0.29}, "unscreened_plasma_energy_eV": 0.897, "states_at_the_fermi_level_per_eV_cm3": 6.7e+20}}, "conduction_band_at_the_level_that_0.5_electrons_for_each_dopant_would_reach": {"slope_over_the_undoped_band's": 0.97, "with_only_the_seven_nearest_put_down_to_the_array": 0.96, "with_the_array's_own_slowing": 0.96, "weight_kept_percent": 90, "on_the_dopant_percent": 4.4, "mostly_in_its_shell": "f", "on_the_replaced_atom_when_undoped_percent": 1.2}, "scattering_potential_for_electrons_eV_ang3": 52.0, "dopant's_own_levels": [{"shell": "f", "lies": "in the conduction band", "spin": "majority", "mean_eV": 2.23, "range_eV": [2.22, 2.23], "filled_percent": 59, "on_the_dopant_percent": 96}, {"shell": "f", "lies": "in the conduction band", "spin": "majority", "mean_eV": 3.5, "range_eV": [3.28, 3.62], "filled_percent": 0, "on_the_dopant_percent": 91}, {"shell": "f", "lies": "in the conduction band", "spin": "minority", "mean_eV": 3.84, "range_eV": [3.64, 4.14], "filled_percent": 0, "on_the_dopant_percent": 89}], "energies_looked_at_eV": [-1.2, 5.3]}, "LAK, a meta-GGA made for gaps and bonding": {"k_mesh": "3×3×3, through Γ", "spin": "It was started with a moment, and the array's moments are all parallel. An edge's level is the two spins' mean.", "outcome": "States that aren't host-like lie at the Fermi level and pin it, so each dopant gives about 0.3 free electrons to the host's conduction band, or 1.5×10²⁰ cm⁻³. That is our estimate of what the band holds once it has one Fermi level with those states, whose own levels are held fixed. The run's coarse k-mesh counts 0.31. It's more sensitive still to the dopant's bonds, which are r²SCAN's in every method. ", "moment_bohr_magnetons": {"cell": 0.68, "in_the_dopant's_sphere": 0.72, "in_its_neighbours'": -0.05}, "undoped_gap_eV": 1.98, "gap_change_eV": 0.057, "conduction_edge": {"shift_eV": 0.057, "weight_kept_percent": 98, "on_the_dopant_percent": 0.2, "minority_spin_over_majority_eV": 0.001}, "valence_edge": {"shift_eV": 0.0, "weight_kept_percent": 99, "on_the_dopant_percent": 0.0, "minority_spin_over_majority_eV": 0.0}, "free_electrons": {"with_the_dopant": {"fermi_level_above_the_conduction_edge_eV": 0.374, "fermi_level_above_the_valence_edge_eV": 2.411, "absorption_edge's_rise_eV": 0.432, "optical_mass_in_electron_masses": 0.304, "unscreened_plasma_energy_eV": 0.818}, "undoped_with_rigid_bands": {"fermi_level_above_the_conduction_edge_eV": 0.38, "absorption_edge's_rise_eV": 0.381, "optical_mass_in_electron_masses": 0.297, "optical_mass_by_axis": {"across c": 0.299, "along c": 0.294}, "unscreened_plasma_energy_eV": 0.826, "states_at_the_fermi_level_per_eV_cm3": 6.5e+20}}, "conduction_band_at_the_level_that_0.5_electrons_for_each_dopant_would_reach": {"slope_over_the_undoped_band's": 0.98, "with_only_the_seven_nearest_put_down_to_the_array": 0.98, "with_the_array's_own_slowing": 0.97, "weight_kept_percent": 94, "on_the_dopant_percent": 2.6, "mostly_in_its_shell": "f", "on_the_replaced_atom_when_undoped_percent": 1.2}, "scattering_potential_for_electrons_eV_ang3": 57.0, "dopant's_own_levels": [{"shell": "f", "lies": "in the conduction band", "spin": "majority", "mean_eV": 2.4, "range_eV": [2.4, 2.43], "filled_percent": 67, "on_the_dopant_percent": 91}, {"shell": "f", "lies": "in the conduction band", "spin": "majority", "mean_eV": 4.11, "range_eV": [3.74, 4.32], "filled_percent": 0, "on_the_dopant_percent": 86}, {"shell": "f", "lies": "in the conduction band", "spin": "minority", "mean_eV": 4.53, "range_eV": [4.34, 4.78], "filled_percent": 0, "on_the_dopant_percent": 84}], "energies_looked_at_eV": [-1.2, 5.5]}, "no_result": {"HSE06": "It wasn't run in this cell.", "TASK": "One of its runs crashed, or ran out of time or memory."}}, "run_times": ["PBEsol relaxation of a doped cell in VASP, 8 runs (63 atoms): 565 to 2,287 s each on 8 vCPUs (AMD EPYC, Intel Xeon).", "r²SCAN relaxation of a doped cell in VASP, 13 runs (63 to 175 atoms): 2,736 to 36,077 s each on 32 vCPUs (AMD EPYC, Intel Xeon).", "a relaxation of a doped cell in VASP, with no result as it passed its time limit: 43,204 s on 32 vCPUs (Intel Xeon).", "r²SCAN bands of the doped cell in VASP (175 atoms): 19,938 s on 32 vCPUs (AMD EPYC).", "r²SCAN bands of the undoped cell in VASP (175 atoms): 4,465 s on 32 vCPUs (AMD EPYC).", "LAK bands of the doped cell in VASP (175 atoms): 20,533 s on 32 vCPUs (AMD EPYC).", "LAK bands of the undoped cell in VASP (175 atoms): 4,110 s on 32 vCPUs (AMD EPYC).", "a cell's stress in VASP, with no result: 23,396 s on 32 vCPUs (Intel Xeon).", "r²SCAN stress of the doped cell in VASP (175 atoms): 33,127 s on 32 vCPUs (AMD EPYC).", "r²SCAN stress of the undoped cell in VASP (175 atoms): 6,287 s on 32 vCPUs (AMD EPYC)."]}